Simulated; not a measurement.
{"formula": "SrSbS2F", "space_group": "P-1", "property": "point defect", "of": {"defect": "S vacancy", "site": ["S", "2i", 0.2186, 0.9615, 0.1909]}, "method": {"name": "DD-RSH-CAM supercell at one k-point, with the atoms held where r²SCAN+rVV10 left them after a search in PBEsol, and corrected for its size", "program": "VASP 6.6.1, with our DFT code for the band gap and the permittivities, and pydefect 0.10.1 for the correction", "known_error": "Seven anion vacancies' levels were 0.2 eV from measured ones on average."}, "notes": ["VASP then ran DD-RSH-CAM on three of the defect's structures and on the perfect cell, with the atoms held. Those are the states that were stable in r²SCAN or might become so, and the hybrid hasn't tested any other charge. The valence-band top is the perfect cell's highest level, moved by r²SCAN's step from its k-point to the true top, and the gap of 2.5 eV is DD-RSH-CAM's by our DFT code. These values leave out spin–orbit coupling, which hardly changes the ground state's gap. DD-RSH-CAM's share of exact exchange falls from 100% at short range to 17% at long range, which is the inverse of the crystal's electronic permittivity, and is half way between at 0.4 Å.", "The remaining notes are on the crystal's structure and ground state.", "The gap in r²SCAN+rVV10 is typically 20 to 30% too narrow, by our tests."], "caution": "Some of these results are doubtful; see the notes after them.", "values": {"host_band_gap_eV": 2.45, "stable_charges": [2, 1, 0], "further_charges_may_be_stable": true, "transition_levels": [{"charges": "+2/+1", "above_valence_band_eV": 1.69, "below_conduction_band_eV": 0.76}, {"charges": "+1/0", "above_valence_band_eV": 1.71, "below_conduction_band_eV": 0.74}]}, "structure": {"cell": {"a": 5.785, "b": 5.857, "c": 13.34, "alpha": 85.58, "beta": 86.12, "gamma": 89.84}, "sites": [["Sr", "2i", 0.2318, 0.4792, 0.106], ["Sr", "2i", 0.2682, 0.0162, 0.8939], ["Sb", "2i", 0.2295, 0.9635, 0.3688], ["Sb", "2i", 0.2735, 0.5975, 0.6318], ["S", "2i", 0.1599, 0.3813, 0.3772], ["S", "2i", 0.2186, 0.9615, 0.1909], ["S", "2i", 0.2809, 0.5278, 0.8093], ["S", "2i", 0.335, 0.0203, 0.6291], ["F", "2i", 0.0001, 0.2489, 0.9993], ["F", "2i", 0.5, 0.2516, 0.9992]], "relaxed_in": "r²SCAN+rVV10", "starting_structure": "a calculated one from the Open Quantum Materials Database"}, "ground_state": {"method": "r²SCAN+rVV10", "program": "our DFT code", "energy_above_hull_meV_per_atom": 0, "magnetic_order": "none"}, "notes_on_the_results": {"notes": ["Charges from +2 to 0 were calculated, in a supercell of 80 atoms whose images lie 11.7 Å apart. There, at one mean-value k-point, away from Γ, VASP relaxed seven defect structures with PBEsol, and then, with r²SCAN+rVV10, the best at each charge that the defect held. A relaxation stops, often at its first step in the second functional, once it is predicted to gain under 4 meV more in the first or 8 meV in the second, and that gain is counted. One that runs out of steps may have up to 50 meV left. The size correction (after Kumagai and Oba) uses a static permittivity of 10.0 to 14.3 by axis. Of three sites it is on the one that is lowest at a charge of +2, by 0.25 and 0.84 eV in PBEsol. Its other charges were started only there, and on another site its levels may differ. Of the four sites that S has, only three were calculated.", "As the Fermi level rises through the gap, the defect's charge goes from +2 to +1, then 0. (+2/+1) lies 1.69 eV above the valence-band top and 0.76 eV below the conduction-band bottom. (+1/0) lies 1.71 eV above the valence-band top and 0.74 eV below the conduction-band bottom. No negative state was found to be stable in the gap.", "Counting from the valence-band top, the study from r²SCAN+rVV10's energies, in HSE06's gap of 2.1 eV, has (+2/+1) at 1.32 eV; (+1/0) at 1.40 eV. That puts (+2/+1) 0.74 eV and (+1/0) 0.66 eV below HSE06's conduction-band bottom.", "At a charge of +2, its nearest Sb (at first 2.38 Å away) moves about 0.75 Å outwards. At a charge of +1, with one unpaired electron and 72% of the atoms' spin on one Sb, its nearest Sb (at first 2.38 Å away) moves about 0.05 Å inwards. At a charge of 0, its nearest Sb (at first 2.38 Å away) moves about 0.7 Å inwards.", "At a charge of 0, DD-RSH-CAM leaves a force of 0.8 eV/Å, net of any in the perfect cell, on an atom, so that state might gain up to some tenths of an eV by relaxing.", "No run was made at a negative charge, since the search stops where PBEsol shows no level of the defect's own for more electrons, so such a state isn't ruled out.", "The charge +1 is stable by only 0.01 eV, which is within this method's error, so it may not be stable at all. In our tests on seven alkali halides, DD-RSH-CAM's gap was within 0.45 eV of the measured one in five, and 0.8 and 1.3 eV too wide in the two fluorides. So this gap may be too wide, and levels may lie nearer one edge or both than is given."]}, "run_times": {"this_property": ["Our DFT code, r²SCAN DFPT permittivity and Born charges with their ground state (20 atoms, 36 k-points, further k-points of its own for the field's response): 3.3 min on 16 vCPUs (Intel Xeon).", "Our DFT code, RPA@r²SCAN dielectric matrix at one q-point with its ground state (20 atoms, 2 k-points, 1,876 empty bands, 150 eV screening cutoff): 98 s on 16 vCPUs (Intel Xeon).", "Our DFT code, DD-RSH-CAM single point (20 atoms, 24 k-points): 2.0 min on 32 vCPUs (Intel Xeon).", "Our DFT code, DD-RSH-CAM's screened stand-in single point with band energies (20 atoms, 24 k-points, bands at 3 k-points): 2.5 min on 32 vCPUs (Intel Xeon).", "Our DFT code, r²SCAN single point (20 atoms, 24 k-points): 19 s on 4 vCPUs (AMD EPYC).", "Our DFT code, r²SCAN single point (20 atoms, 100 k-points): 16 s on 16 vCPUs (AMD EPYC).", "Our DFT code, r²SCAN single point with band energies, 3 runs (20 atoms, 24 k-points): from 8 s (bands at 15 k-points) to 13 s (bands at 70 k-points) on 16 vCPUs (AMD EPYC), summing to 33 s.", "Our DFT code, HSE06 single point with band energies (20 atoms, 24 k-points, bands at 3 k-points): 2.0 min on 32 vCPUs (Intel Xeon).", "Our DFT code, r²SCAN single point with band energies (20 atoms, 50 k-points, bands at 4 k-points): 13 s on 16 vCPUs (Intel Xeon).", "Our DFT code, r²SCAN DFPT Γ-point phonons, permittivity and Born charges with their ground state (20 atoms, 36 k-points, further k-points of its own for the field's response): 4.0 min on 16 vCPUs (Intel Xeon).", "pydefect, finite-size charge corrections, 12 runs: 2 to 3 s each on 4 vCPUs, summing to 27 s.", "Its runs, timed or not, include those on the perfect crystal, and the semilocal search for the defect's structures."]}}